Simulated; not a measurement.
{"formula": "CdP4", "space_group": "P2_1/c", "property": "relaxed structure and ground state", "method": {"name": "r²SCAN-L", "program": "VASP 6.6.1", "in_general": "The crystal is relaxed with density functional theory in VASP, a plane-wave PAW code, using r²SCAN-L, a meta-GGA functional that takes the density's Laplacian in place of the orbitals' kinetic energy, with spin. DFT starts from a learned potential's guess (PET-MAD or PET-OMat) where that lies near the starting structure, and from the starting structure too where the guess goes far. A few collinear magnetic orders are tried wherever a moment survives, and the relaxation keeps the starting symmetry unless such an order lowers it. All this is at 0 K, for perfectly ordered crystals, without zero-point energy, spin–orbit coupling, a Hubbard U or long-range dispersion forces. VASP gives the energies, forces and stresses, and our own optimiser moves the atoms and the cell, with the stress corrected for the finite cutoff. With moments it converges badly in VASP at these settings. In our tests on 16 small magnets a tenth of its runs failed, and only four crystals had a result after four or more hours on 16 CPUs. Four elements that it doesn't take here converged in it to energies that seem too low by over 0.1 eV per atom, and a compound could do the same.", "caveats": ["In our tests this functional took one or more elements, which it isn't run on, to energies that seem too low by over 0.1 eV per atom. A compound could do the same."]}, "structure": {"cell": {"a": 5.296, "b": 5.176, "c": 7.671, "beta": 99.25}, "sites": [["Cd", "2a", 0, 0, 0], ["P", "4e", 0.2623, 0.2109, 0.7524], ["P", "4e", 0.3985, 0.6025, 0.1]], "relaxed_in": "r²SCAN-L", "starting_structure": "a measured one from the Crystallography Open Database", "before_relaxation": {"space_group": "P2_1/c", "cell": {"a": 5.27, "b": 5.19, "c": 7.66, "beta": 99.47}, "sites": [["Cd", "2a", 0, 0, 0], ["P", "4e", 0.259, 0.205, 0.75], ["P", "4e", 0.398, 0.603, 0.097]]}}, "values": {"volume_Å3_per_atom": 20.75, "density_g_per_cm3": 3.78, "formation_energy_eV_per_atom": -0.128, "band_gap_eV": 0.57, "least_direct_gap_eV": 0.75, "magnetic_order": "none"}, "measured": ["Measured at an unlisted temperature: a = 5.270 Å, b = 5.190 Å, c = 7.660 Å and β = 99.47° (Krebs et al., Zeitschrift für anorganische und allgemeine Chemie 285, 15, 1956; COD 1537549). The relaxed volume is 0.4% larger. In the measured cell, the relaxed fractional coordinates put every atom within 0.04 Å of its measured place."], "notes_on_the_results": {"notes": ["Relaxed CdP₄: space group P2_1/c, 10 atoms in the primitive cell, 20.75 Å³ per atom, 3.78 g/cm³", "Neighbours: Cd has 6 P (2 at 2.66, 2 at 2.75 and 2 at 2.96 Å) [CdP₆ octahedron, uneven bonds, angles 86 to 94°]. P1 has 2 P at 2.19 Å (107° apart) and 2 Cd at 2.66 and 2.75 Å. P2 has 3 P (2 at 2.19 and 1 at 2.27 Å) and 1 Cd at 2.96 Å.", "Formation energy: −0.128 eV per atom, from hcp Cd (space group P6_3/mmc) and black P (space group Cmce; measured enthalpies usually start from red P or else from white P, which lies higher).", "Magnetism: no moments survive from a start with parallel spins.", "Band gap (r²SCAN-L): 0.57 eV, indirect, from Γ to a point near k = (0.11, 0, −0.22). At their nearest, the two edges' k-points lie 0.21 Å⁻¹ apart. The least direct gap is 0.75 eV, at a point near k = (0.04, 0, −0.01). Here k is in the reciprocal axes of the conventional cell."]}, "run_times": {"this_calculation": ["VASP, r²SCAN-L single point (10 atoms, 24 k-points, spin-polarised, light settings): 1.8 min on 4 vCPUs (AMD EPYC).", "VASP, r²SCAN-L single point, 2 runs (10 atoms): 68 s (96 k-points) and 86 s (128 k-points) on 16 vCPUs (AMD EPYC).", "The learned potential PET-OMat, finite-difference Hessian to precondition DFT's relaxation (10 atoms): 12 s on 4 vCPUs (AMD EPYC).", "VASP, r²SCAN-L relaxation (10 atoms, 48 k-points, 4 steps): 2.6 min on 16 vCPUs (AMD EPYC).", "VASP, r²SCAN-L single point with band energies (10 atoms, 96 k-points, bands at 247 k-points): 4.6 min on 16 vCPUs (AMD EPYC).", "Together these used 2.7 vCPU-hours."]}}